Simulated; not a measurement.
{"material": "amorphous SiO₂/largely crystalline HfO₂ with an oxide layer of 50% Mo and 50% Pm", "family": "dipole layers between amorphous silica and largely crystalline hafnia", "design": {"dopant": "Mo", "codopant": "Pm", "share": 50}, "added_cations_1e14_per_cm2": {"Mo": 3.63, "Pm": 3.63}, "method": "Learned potentials made this structure. NEP89 quenched the two films, and PET-MAD relaxed them, and then, with every mass set to 25 u, melted the middle of the stack at 5000 K, held it at 3200 K for 4.5 ps, cooled it to 1400 K in 9 ps and then to 100 K, and relaxed it. r²SCAN in our DFT code at 500 eV (PAW, Γ point, dipole correction) then relaxed it for up to 12 steps, towards 0.12 eV/Å. Atoms tagged 0 stayed where the potentials put them, and those tagged 2 moved as one body. The undoped stacks' and crystalline oxides' values were calculated beforehand in our DFT code, with the same PAW files. A threshold shift is the vacuum step of a blank, which is the same stack with a layer of HfO₂, less this stack's. The learned potential is poor for open 4f shells, so it melted La in place of Pm, and only the DFT relaxation tells the two apart. There Pm is trivalent, with its 4f electrons held in the core, so their levels are left out of the gap.", "check_against_measurements": "This method missed its check: for six elements, differences between mean shifts were 0.32 V off, where 0.25 was allowed and predicting no change gives 0.44. That supports a large change's direction, and not its size. The other quantities are unchecked. No measured shift was compared for Mo. No measured shift was compared for Pm.", "limits": "There is no silicon channel, gate metal or fixed charge, and the layer was put at the interface by hand. The potentials have no explicit long-range electrostatics. PET-MAD's energies favour large dipoles more than r²SCAN's do, so it probably exaggerates differences between layers. The slab's free faces can set its gap. The melt's height is fixed by an assumed volume for each oxide, which the added thickness mostly repeats.", "note": "This is one small glass. Its step scatters from glass to glass by 0.6 to 1.2 V, depending on the layer, so only the mean of many is a prediction. A state's shares are as our DFT code divides it among the atoms, and another division would give other shares.", "caution": "Some of these results are doubtful; see the notes after them.", "zero_of_the_shifts": "The blank only adds HfO₂ to HfO₂, which should shift nothing, yet its vacuum step lies 0.26 ± 0.05 V from that of the stack with no layer, for an unknown cause. So the zero of these shifts is unsure by about that much, and those from the blank were mostly more negative than the measured ones.", "threshold_shift_of_all_cells_V": {"mean": -0.366, "standard_error": 0.074, "cells": 124, "mean_from_the_stack_with_no_layer": -0.095}, "r2SCAN": {"vacuum_step_hafnia_less_silica_eV": -1.43, "slab_gap_eV": 2.619, "highest_filled_state_shares": {"O": 0.95, "Si": 0.01, "Hf": 0.02, "Mo": 0.0, "Pm": 0.01}, "lowest_empty_state_shares": {"O": 0.38, "Si": 0.0, "Hf": 0.03, "Mo": 0.57, "Pm": 0.01}, "threshold_shift_V": -0.956, "largest_force_left_eV_per_angstrom": 0.091, "dopants": {"Mo": {"effective_coordination_number": 4.0, "oxygen_bond_angstrom": 1.803, "share_of_its_oxygens_on_Si": 0.28, "share_of_its_oxygens_on_Hf": 0.22}, "Pm": {"effective_coordination_number": 4.83, "oxygen_bond_angstrom": 2.334, "share_of_its_oxygens_on_Si": 0.29, "share_of_its_oxygens_on_Hf": 0.43}}, "Si_O_Si_bridges": 42, "oxygens_on_one_Si": 12, "O_O_bonds": 0}, "structure_from_the_learned_potentials": {"cell_angstrom": [10.5, 10.5, 30.0], "elements": "O Si Si Si O O O Si O O O Si Si O Si O Si Si Si O Si O O Si O O O Si Si O O O O O Si O O Si O O Si O O O O Si O O Si O O O O Si O Si O O O Si Si O O Si O O O O O O O O Hf O O Hf O O O O Hf O O Hf Hf O Hf O O O Hf O Hf O O O O O Hf O Hf O O O Hf O O Hf O O Hf Hf O O Hf O O O O Hf Hf O O O O Hf O Hf O O Hf O O O Hf O O O Hf O Hf O O Hf O O Mo O O O O O O Mo Pm Mo Pm O O O O O O O O O Mo O Pm Pm", "tags": "11100011111001000110111001011001110001011000001100101011000001110010000121212211121221122211111221212111221211112122221122111122221211222222112111111111111111111111111111", "positions_angstrom": [[3.103, 2.714, 12.115], [4.93, 5.053, 10.912], [6.456, 7.24, 9.234], [1.159, 3.825, 5.922], [6.919, 7.622, 5.938], [6.469, 1.469, 6.16], [10.128, 4.303, 9.918], [9.207, 3.612, 11.126], [6.684, 1.208, 17.41], [7.746, 10.492, 10.985], [1.188, 7.03, 11.742], [8.874, 3.632, 6.248], [10.361, 4.846, 8.423], [2.852, 0.352, 13.17], [3.841, 4.795, 5.726], [1.033, 4.197, 7.509], [7.846, 0.888, 6.837], [8.344, 1.033, 9.912], [3.296, 9.817, 10.104], [4.77, 3.497, 5.327], [2.83, 7.359, 11.741], [9.94, 0.84, 9.99], [10.265, 7.004, 13.969], [8.081, 8.376, 6.822], [1.217, 0.791, 8.159], [6.071, 5.93, 10.141], [1.856, 8.238, 7.34], [2.157, 9.48, 13.68], [0.559, 10.44, 9.331], [8.982, 2.022, 6.541], [10.392, 9.069, 8.792], [5.661, 4.369, 12.138], [2.73, 5.753, 16.934], [3.06, 8.194, 13.118], [2.26, 1.358, 7.056], [3.602, 4.779, 7.325], [3.718, 9.927, 8.55], [7.648, 8.974, 11.542], [2.317, 4.683, 5.134], [8.157, 2.558, 10.421], [3.77, 1.289, 12.239], [7.567, 8.204, 8.381], [1.594, 2.268, 5.908], [10.159, 4.002, 5.296], [4.715, 6.122, 5.404], [6.066, 3.047, 6.21], [8.332, 4.698, 11.962], [3.455, 8.254, 10.532], [0.318, 7.854, 7.815], [0.245, 6.421, 8.589], [1.73, 10.119, 10.381], [8.157, 9.908, 6.281], [0.69, 9.299, 12.981], [4.162, 3.597, 8.268], [10.341, 3.061, 12.122], [2.44, 7.227, 17.528], [7.372, 3.883, 5.686], [3.384, 2.216, 7.869], [7.768, 0.681, 8.422], [3.17, 9.232, 7.173], [5.41, 7.195, 6.414], [4.18, 4.071, 9.812], [3.586, 5.908, 11.579], [10.48, 7.874, 12.643], [5.585, 6.609, 7.929], [2.811, 0.039, 6.28], [4.14, 0.43, 10.894], [9.612, 7.793, 6.695], [8.996, 4.578, 7.57], [4.389, 8.449, 6.482], [5.712, 3.369, 7.782], [2.09, 9.596, 15.252], [4.204, 10.467, 24.438], [7.05, 8.751, 21.26], [5.677, 10.468, 23.053], [3.239, 10.455, 20.711], [2.912, 8.725, 24.81], [8.197, 6.967, 22.858], [1.922, 10.438, 19.096], [6.608, 6.464, 13.696], [0.709, 1.797, 19.354], [8.2, 3.468, 22.859], [4.718, 10.443, 19.111], [4.204, 3.468, 24.44], [6.789, 5.221, 23.344], [1.555, 3.912, 15.072], [0.548, 5.184, 19.471], [5.672, 6.969, 23.05], [0.105, 1.717, 24.861], [0.105, 8.719, 24.863], [5.898, 1.718, 19.518], [9.62, 5.199, 20.957], [8.561, 3.407, 20.743], [9.678, 1.604, 20.884], [1.838, 5.272, 21.18], [2.951, 10.469, 22.852], [5.352, 8.717, 24.866], [4.406, 5.176, 21.046], [9.456, 3.468, 24.441], [2.072, 6.936, 19.178], [1.538, 5.222, 23.338], [1.844, 1.733, 21.065], [9.228, 1.54, 16.845], [9.961, 6.964, 19.19], [1.542, 1.72, 23.337], [0.42, 6.971, 23.048], [7.135, 5.187, 21.058], [6.792, 1.718, 23.346], [4.37, 1.676, 20.942], [9.83, 10.452, 18.877], [5.82, 8.641, 19.625], [8.522, 6.955, 20.732], [5.676, 3.469, 23.053], [7.373, 3.169, 19.168], [1.541, 8.72, 23.336], [0.426, 10.47, 23.047], [0.103, 5.219, 24.863], [5.35, 5.219, 24.866], [5.268, 10.222, 15.276], [3.356, 3.503, 20.727], [9.454, 6.969, 24.44], [8.202, 10.462, 22.86], [7.085, 1.635, 21.202], [8.525, 4.884, 14.804], [6.81, 5.212, 17.526], [8.562, 10.442, 20.838], [2.949, 3.47, 22.856], [9.459, 10.466, 24.439], [8.163, 5.221, 24.814], [8.165, 1.72, 24.815], [0.603, 8.678, 19.401], [2.909, 5.224, 24.809], [7.308, 10.275, 19.25], [7.247, 7.193, 19.246], [6.79, 8.718, 23.343], [2.945, 6.978, 22.854], [0.424, 3.471, 23.048], [2.913, 1.721, 24.809], [4.201, 6.97, 24.438], [5.353, 1.718, 24.866], [3.341, 6.864, 20.811], [1.796, 8.731, 21.102], [8.163, 8.718, 24.816], [6.004, 5.241, 19.306], [3.577, 8.349, 17.411], [0.977, 8.001, 17.298], [7.124, 4.867, 13.488], [3.649, 3.22, 16.691], [2.065, 3.654, 19.16], [9.088, 8.224, 11.795], [9.649, 8.754, 20.894], [4.785, 6.901, 19.302], [6.914, 9.24, 13.012], [6.282, 0.198, 13.965], [7.532, 3.44, 16.484], [8.287, 0.263, 17.536], [3.217, 0.012, 16.89], [1.323, 2.168, 17.33], [7.564, 1.106, 14.61], [8.327, 9.32, 16.589], [4.861, 3.45, 19.22], [0.334, 5.009, 17.371], [6.59, 8.216, 10.577], [10.015, 3.418, 19.275], [5.287, 1.33, 12.946], [4.346, 8.721, 21.018], [2.039, 3.821, 16.77], [6.248, 3.742, 14.552], [1.586, 4.207, 12.721], [9.689, 6.649, 16.15]]}, "structure_after_r2SCAN": {"cell_angstrom": [10.5, 10.5, 30.0], "elements": "O Si Si Si O O O Si O O O Si Si O Si O Si Si Si O Si O O Si O O O Si Si O O O O O Si O O Si O O Si O O O O Si O O Si O O O O Si O Si O O O Si Si O O Si O O O O O O O O Hf O O Hf O O O O Hf O O Hf Hf O Hf O O O Hf O Hf O O O O O Hf O Hf O O O Hf O O Hf O O Hf Hf O O Hf O O O O Hf Hf O O O O Hf O Hf O O Hf O O O Hf O O O Hf O Hf O O Hf O O Mo O O O O O O Mo Pm Mo Pm O O O O O O O O O Mo O Pm Pm", "tags": "11100011111001000110111001011001110001011000001100101011000001110010000121212211121221122211111221212111221211112122221122111122221211222222112111111111111111111111111111", "positions_angstrom": [[3.049, 2.521, 11.871], [4.955, 5.012, 10.913], [6.449, 7.209, 9.212], [1.159, 3.825, 5.922], [6.919, 7.622, 5.938], [6.469, 1.469, 6.16], [10.149, 4.264, 9.904], [9.194, 3.56, 11.081], [7.011, 0.737, 16.972], [7.766, 10.42, 10.973], [1.124, 6.832, 11.654], [8.874, 3.632, 6.248], [10.361, 4.846, 8.423], [2.705, 0.244, 13.131], [3.841, 4.795, 5.726], [1.033, 4.197, 7.509], [7.846, 0.888, 6.837], [8.346, 0.991, 9.911], [3.274, 9.684, 10.079], [4.77, 3.497, 5.327], [2.745, 7.225, 11.64], [9.943, 0.828, 9.992], [10.147, 6.769, 13.839], [8.081, 8.376, 6.822], [1.217, 0.791, 8.159], [6.084, 5.89, 10.129], [1.856, 8.238, 7.34], [2.002, 9.341, 13.562], [0.565, 10.436, 9.332], [8.982, 2.022, 6.541], [10.392, 9.069, 8.792], [5.673, 4.351, 12.164], [2.938, 5.174, 16.45], [2.97, 8.114, 12.975], [2.26, 1.358, 7.056], [3.602, 4.779, 7.325], [3.718, 9.927, 8.55], [7.617, 8.878, 11.456], [2.317, 4.683, 5.134], [8.125, 2.516, 10.391], [3.68, 1.117, 12.195], [7.567, 8.204, 8.381], [1.594, 2.268, 5.908], [10.159, 4.002, 5.296], [4.715, 6.122, 5.404], [6.066, 3.047, 6.21], [8.313, 4.656, 11.877], [3.32, 8.085, 10.379], [0.318, 7.854, 7.815], [0.245, 6.421, 8.589], [1.739, 10.099, 10.373], [8.157, 9.908, 6.281], [0.56, 9.109, 12.839], [4.162, 3.597, 8.268], [10.3, 2.95, 12.055], [2.607, 6.68, 16.991], [7.372, 3.883, 5.686], [3.384, 2.216, 7.869], [7.768, 0.681, 8.422], [3.17, 9.232, 7.173], [5.41, 7.195, 6.414], [4.2, 4.038, 9.814], [3.566, 5.809, 11.549], [10.378, 7.657, 12.545], [5.585, 6.609, 7.929], [2.811, 0.039, 6.28], [4.183, 0.152, 10.969], [9.612, 7.793, 6.695], [8.996, 4.578, 7.57], [4.389, 8.449, 6.482], [5.712, 3.369, 7.782], [1.916, 9.375, 15.126], [4.477, 9.911, 23.918], [7.309, 8.205, 20.75], [5.949, 9.912, 22.533], [3.503, 9.92, 20.202], [3.184, 8.168, 24.29], [8.469, 6.41, 22.339], [2.156, 9.894, 18.613], [6.823, 6.223, 13.97], [0.945, 1.24, 18.863], [8.472, 2.911, 22.34], [4.954, 9.918, 18.588], [4.477, 2.911, 23.921], [7.061, 4.664, 22.825], [1.741, 3.423, 14.627], [0.783, 4.632, 18.949], [5.944, 6.412, 22.531], [0.378, 1.161, 24.341], [0.377, 8.162, 24.344], [6.161, 1.203, 18.985], [9.875, 4.65, 20.458], [8.824, 2.858, 20.239], [9.927, 1.037, 20.382], [2.114, 4.715, 20.662], [3.224, 9.912, 22.332], [5.625, 8.16, 24.346], [4.679, 4.644, 20.544], [9.729, 2.911, 23.921], [2.31, 6.384, 18.663], [1.81, 4.666, 22.819], [2.109, 1.191, 20.557], [9.508, 0.951, 16.282], [10.176, 6.409, 18.692], [1.814, 1.163, 22.818], [0.693, 6.415, 22.528], [7.391, 4.657, 20.528], [7.064, 1.161, 22.826], [4.628, 1.151, 20.404], [10.065, 9.9, 18.364], [6.065, 8.112, 19.099], [8.777, 6.415, 20.229], [5.949, 2.912, 22.534], [7.636, 2.664, 18.652], [1.813, 8.164, 22.817], [0.698, 9.913, 22.528], [0.375, 4.663, 24.344], [5.622, 4.663, 24.347], [5.344, 10.007, 15.171], [3.626, 2.99, 20.197], [9.727, 6.412, 23.921], [8.475, 9.905, 22.34], [7.342, 1.096, 20.675], [8.769, 4.4, 14.55], [7.424, 4.772, 17.095], [8.805, 9.878, 20.325], [3.222, 2.914, 22.337], [9.732, 9.909, 23.92], [8.435, 4.664, 24.294], [8.438, 1.164, 24.296], [0.86, 8.11, 18.886], [3.182, 4.668, 24.29], [7.552, 9.722, 18.743], [7.511, 6.702, 18.742], [7.062, 8.162, 22.824], [3.217, 6.421, 22.335], [0.696, 2.914, 22.528], [3.185, 1.165, 24.29], [4.474, 6.414, 23.919], [5.625, 1.161, 24.347], [3.61, 6.312, 20.279], [2.065, 8.163, 20.583], [8.435, 8.161, 24.297], [6.347, 4.723, 18.739], [3.689, 7.847, 16.863], [1.105, 7.356, 16.81], [7.195, 4.651, 13.476], [3.819, 2.532, 16.152], [2.328, 3.136, 18.625], [9.002, 8.04, 11.67], [9.919, 8.207, 20.379], [5.054, 6.352, 18.756], [6.835, 9.072, 12.903], [6.249, 0.059, 13.808], [7.972, 2.869, 16.097], [8.574, -0.294, 17.042], [3.362, -0.423, 16.54], [1.529, 1.609, 16.869], [7.613, 0.942, 14.314], [8.526, 8.744, 16.122], [5.136, 2.95, 18.68], [0.484, 4.449, 16.906], [6.485, 8.217, 10.511], [10.269, 2.852, 18.795], [5.158, 1.24, 12.967], [4.61, 8.178, 20.496], [2.275, 3.27, 16.301], [6.401, 3.448, 14.521], [1.604, 4.038, 12.456], [9.608, 6.128, 15.978]]}, "notes_on_the_results": {"known_limit": "Where our DFT code holds a lanthanide's 4f shell in the core, it uses pslibrary's PAW files with an added f projector. That projector was set by agreement with VASP, so a repeat in VASP isn't wholly independent. "}, "run_times": ["melt and quench of 2 cells with the learned potential PET-MAD, 64 runs (170 atoms): 2,472 to 7,018 s each on 4 vCPUs (AMD EPYC, Intel Xeon).", "r²SCAN relaxation in our DFT code, 126 runs (170 atoms): 130 to 1,284 s each on 16 vCPUs (AMD EPYC, Intel Xeon).", "HSE06 single point in our DFT code, 4 runs (170 atoms): 498 to 1,972 s each on 16 vCPUs (AMD EPYC, Intel Xeon)."]}